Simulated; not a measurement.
{"formula": "Cr2W3O12", "space_group": "R-3", "property": "Bader charges", "method": {"name": "r²SCAN+U (U = 1 eV on Cr and 3 eV on W), with Bader's analysis of the density", "program": "our DFT code", "known_error": "In our tests on over 100 crystals, our DFT code's and VASP's mean charges of an element differed by 0.01 e in the median, and by about 0.3 e at most, in perchlorates, where our DFT code's match a calculation with all the electrons."}, "notes": ["A Bader charge is not an oxidation state: in a salt it's usually smaller, and in an alloy it also counts how the atoms share the space.", "Our own script averages the atoms' charges, and gives any maximum of the density on a bond between two like atoms of a non-metal or metalloid to those atoms.", "The values leave out spin–orbit coupling.", "The remaining notes are on the crystal's structure and ground state.", "In our tests on oxides, the gap in r²SCAN with a U missed measured ones by 0.5 eV on average, and was about as often too wide as too narrow.", "r²SCAN+U can choose the wrong magnetic order, or give one to a crystal that really has none."], "structure": {"cell": {"a": 9.197, "c": 23.714}, "sites": [["Cr", "6c", 0, 0, 0.1409], ["Cr", "6c", 0, 0, 0.3568], ["W", "18f", 0.0008, 0.2812, 0.7495], ["O", "18f", 0.0245, 0.8395, 0.1892], ["O", "18f", -0.0124, 0.1657, 0.0932], ["O", "18f", 0.0565, 0.195, 0.6919], ["O", "18f", 0.0551, 0.1977, 0.4029]], "relaxed_in": "r²SCAN+U (U = 1 eV on Cr and 3 eV on W)", "starting_structure": "a calculated one from the Materials Project"}, "values": {"mean_charges_e": {"Cr": 2.02, "W": 3.06, "O": -1.1}, "mean_basin_volumes_Å3": {"Cr": 7.6, "W": 11.9, "O": 17.3}}, "ground_state": {"method": "r²SCAN+U", "program": "our DFT code", "energy_above_hull_meV_per_atom": 45, "magnetic_order": "antiferromagnetic"}, "notes_on_the_results": {"notes": ["The basins leave out 11% of the cell, where the density is under 0.001 electrons per bohr³."]}, "run_times": {"this_property": ["Our DFT code, r²SCAN+U single point with Bader charges (34 atoms, 4×4×4 k-mesh, spin-polarised): 59 s on 16 vCPUs (Intel Xeon)."]}}